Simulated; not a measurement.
{"formula": "HgBeS2", "space_group": "Pna2_1", "property": "point defect", "of": {"defect": "Li on Hg's site"}, "method": {"name": "DD-RSH-CAM supercell at one k-point, with the atoms held where r²SCAN left them after a search in PBEsol, and corrected for its size", "program": "VASP 6.6.1, with our DFT code for the band gap and the permittivities, and pydefect 0.10.1 for the correction", "known_error": "Four deep acceptors' levels were 0.4 to 1.2 eV deeper than measured."}, "notes": ["Charges from +1 to −1 were calculated, in a supercell of 64 atoms whose images lie 11.8 Å apart. There, at one mean-value k-point, away from Γ, VASP relaxed ten defect structures with PBEsol, and then, with r²SCAN, the best at each charge that the defect held. A relaxation stops, often at its first step in the second functional, once it is predicted to gain under 4 meV more in the first or 8 meV in the second, and that gain is counted. One that runs out of steps may have up to 50 meV left. The size correction (after Kumagai and Oba) uses a static permittivity of 12.7 to 13.5 by axis.", "This Li has no valence electron left to give once the defect's charge is −1, so at +1 the further holes are on the host's atoms. Only the nearest neighbours are listed, so longer bonds may be left out.", "The remaining notes are on the crystal's structure and ground state.", "The gap in r²SCAN is typically 20 to 30% too narrow, by our tests."], "structure": {"cell": {"a": 6.446, "b": 7.65, "c": 6.249}, "sites": [["Hg", "4a", 0.0867, 0.1249, 0], ["Be", "4a", 0.0701, 0.6254, 0.0065], ["S", "4a", 0.0507, 0.5936, 0.6683], ["S", "4a", 0.1122, 0.1553, 0.5956]], "relaxed_in": "r²SCAN", "starting_structure": "a calculated one from the Alexandria database"}, "values": {"host_band_gap_eV": 2.95, "stable_charges": [1, -1], "transition_levels": [{"charges": "+1/-1", "above_valence_band_eV": 0.78, "below_conduction_band_eV": 2.17}]}, "ground_state": {"method": "r²SCAN", "program": "our DFT code", "energy_above_hull_meV_per_atom": 44, "magnetic_order": "none"}, "notes_on_the_results": {"notes": ["VASP then ran DD-RSH-CAM on two of the defect's structures and on the perfect cell, with the atoms held. Those are the states that were stable in r²SCAN or might become so, and the hybrid hasn't tested any other charge. The valence-band top is the perfect cell's highest level, moved by r²SCAN's step from its k-point to the true top, and the gap of 2.9 eV is DD-RSH-CAM's by our DFT code. These values leave out spin–orbit coupling, which hardly changes the ground state's gap. DD-RSH-CAM's share of exact exchange falls from 100% at short range to 15% at long range, which is the inverse of the crystal's electronic permittivity, and is half way between at 0.4 Å.", "As the Fermi level rises through the gap, the defect's charge goes from +1 to −1. (+1/−1) lies 0.78 eV above the valence-band top and 2.17 eV below the conduction-band bottom. It takes more than one electron at once (negative U), and there the charge 0 lies 0.72 eV higher by a hydrogen-like estimate.", "Counting from the valence-band top, the study from r²SCAN's energies, in HSE06's gap of 2.6 eV, has (+1/−1) at 0.47 eV. That puts (+1/−1) 2.10 eV below HSE06's conduction-band bottom.", "At a charge of −1, it has 4 S at 2.45 to 2.48 Å, where Hg had 4 S at 2.54 to 2.57 Å. At a charge of +1, it has 4 S at 2.38 to 2.55 Å, where Hg had 4 S at 2.54 to 2.57 Å, and lies 0.3 Å off the site, and one S atom has moved 1.1 Å off its site, and two S have formed a bond of 2.10 Å."]}, "run_times": {"this_property": ["Our DFT code, r²SCAN DFPT permittivity and Born charges with their ground state (16 atoms, 54 k-points, further k-points of its own for the field's response): 35 s on 16 vCPUs (AMD EPYC).", "Our DFT code, RPA@r²SCAN dielectric matrix at one q-point with its ground state (16 atoms, 2 k-points, 1,285 empty bands, 150 eV screening cutoff): 27 s on 16 vCPUs (AMD EPYC).", "Our DFT code, DD-RSH-CAM single point (16 atoms, 36 k-points): 72 s on 16 vCPUs (AMD EPYC).", "Our DFT code, r²SCAN single point (16 atoms, 36 k-points): 13 s on 4 vCPUs (AMD EPYC).", "Our DFT code, HSE06 single point (16 atoms, 36 k-points): 59 s on 16 vCPUs (AMD EPYC).", "Our DFT code, r²SCAN single point with band energies (16 atoms, 64 k-points, bands at 4 k-points): 16 s on 4 vCPUs (AMD EPYC).", "Our DFT code, r²SCAN DFPT Γ-point phonons, permittivity and Born charges with their ground state (16 atoms, 54 k-points, further k-points of its own for the field's response): 54 s on 16 vCPUs (AMD EPYC).", "pydefect, finite-size charge corrections, 12 runs: 2 to 3 s each on 4 vCPUs (AMD EPYC), summing to 25 s.", "Its runs, timed or not, include those on the perfect crystal, and the semilocal search for the defect's structures."]}}